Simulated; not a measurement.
{"material": "amorphous Be₀.₅Ta₀.₅O₁.₅N₀.₁₇ on GaN", "family": "amorphous insulators on GaN and silicon carbide", "design": {"channel": "GaN", "host": "Be", "guest": "Ta", "share": 0.5, "nitrogen": 0.1}, "what": "band alignment of amorphous Be₀.₅Ta₀.₅O₁.₅N₀.₁₇ on GaN(0001)", "method": "The line-up is the mean of 10 stacks in r²SCAN, and the insulator's edges are the median of 6 vibrating cells in dielectric-dependent PBE0. All were quenched with the learned potential PET-MAD. The channel's edges are HSE06's, with spin–orbit coupling. The code is our DFT code, but for the channel's lattice and spin–orbit shift and the permittivity, which are VASP's. The interfaces are abrupt, with no interlayer. A stack has a gap if r²SCAN gives it over 0.3 eV at its one k-point. The others are averaged in, and the barriers are unsound if they are the majority. The optical permittivity is from r²SCAN in VASP.", "check_against_measurements": {"summary": "Barriers for holes were compared with 18 photoemission values from three groups, mostly of simple oxides on GaN. A change of insulator within one group's values was 0.63 eV off, against 1.03 eV for predicting no change, but among the metal oxides alone it was hardly better than predicting no change. Barriers for electrons failed the same check (1.6 eV off, no better than no change), and oxynitrides, the interface's own dipole and the other properties are unchecked.", "properties": {"barrier for holes": {"bar": "missed, with an error in a change of 0.63 eV, where 0.5 was allowed and predicting no change gives 1.03", "least_change_taken_as_resolved": "0.65 eV"}}, "failed": {"barrier for electrons": "an error in a change of 1.63 eV, against a bar of 0.50 and 1.60 for predicting no change"}}, "known_limit": "Against 12 measured cases on GaN and SiC, ten of this method's conduction edges were within about 0.8 eV, as often high as low. MgO's was about 3 eV too low, and that of an oxide of Al and Ti 1.5 eV too high. So a change in the barrier for electrons between insulators was no better than predicting none.", "caveats": ["By our own rule, a cell is partly crystallised if its cations' strongest Bragg peak is over half a perfect crystal's. Glassy ones have 0.15 to 0.4 of it, and some lie between.", "The hybrid's gaps of these glasses can miss those of real films by about 2 eV either way. Silica's is 9.9 eV against a measured 8.9 (Afanas'ev and Stesmans, 2000), and MgO's barriers on GaN are 2.3 eV for holes and 0.1 for electrons, against a measured 1.2 and 2.8 (Supardan and colleagues, 2019)."], "against_photoemission": "This very pair wasn't compared. In the check's Ta₂O₅ on GaN, the insulator's conduction edge over the channel's valence edge is 0.78 eV above one group's measured value, and the barrier for holes is 0.44 eV above one group's measured value. Nitrogen moves the valence edge, and this design may miss by another amount.", "percent_of_stacks_with_a_gap": 100.0, "channel_gap_ev": 3.154, "values": {"electron_barrier_ev": 1.39, "hole_barrier_ev": 0.758, "insulator_gap_ev": 5.302, "density_g_cm3": 6.126, "optical_permittivity": 3.926}, "standard_errors_of_sampling": {"electron_barrier_ev": 0.111, "hole_barrier_ev": 0.109, "insulator_gap_ev": 0.062, "density_g_cm3": 0.047, "optical_permittivity": 0.04}, "partly_crystallised_but_counted_with_the_rest": {"stacks": "0 of 10", "cells_of_the_glass": "0 of 6"}, "definitions": "The barrier for holes is the channel's valence edge less the insulator's, and that for electrons is the insulator's conduction edge less the channel's. By our own rule, the glass's valence edge passes over one filled level for every 20 anions, which in oxides usually puts it 0.2 to 0.7 eV under the highest, and with nitrogen can put it further. Its conduction edge passes over up to as many empty levels that are spread over fewer than ten atoms.", "run_times": ["r²SCAN and HSE06 on the channel's crystal in our DFT code (4 atoms): 11 s on 16 vCPUs (Intel Xeon).", "melt, quench and vibrations of the glass with PET-MAD, 6 runs (112 atoms): 2,240 to 4,378 s each on 4 vCPUs (AMD EPYC).", "r²SCAN relaxation of the glass in our DFT code, 6 runs (112 atoms): 217 to 335 s each on 16 vCPUs (Intel Xeon).", "levels of the glass in our DFT code, once with HSE06 and twice with dielectric-dependent PBE0, 6 runs (112 atoms): 156 to 356 s each on 16 vCPUs (AMD EPYC, Intel Xeon).", "melt and quench of the insulator on the channel with PET-MAD, 10 runs (294 atoms): 914 to 3,107 s each on 16 vCPUs (AMD EPYC, Intel Xeon).", "r²SCAN relaxation of the stack in our DFT code, 10 runs (384 atoms): 375 to 1,155 s each on 16 vCPUs (AMD EPYC, Intel Xeon)."]}